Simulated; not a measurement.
{"formula": "Nb7Mo5", "space_group": "Cmmm", "property": "electric field gradients and quadrupole couplings", "method": {"name": "r²SCAN", "program": "dft", "known_error": "In our tests on 74 crystals, 83 quadrupole couplings of various elements lay typically 10% from the measured ones, and within 25% four times in five, though small ones can be far off."}, "caution": "Some of these results are doubtful; see the notes after them.", "values": {"sites": null}, "structure": {"cell": {"a": 6.481, "b": 19.431, "c": 3.22}, "sites": [["Nb", "2a", 0, 0, 0], ["Nb", "4i", 0, 0.1703, 0], ["Nb", "8q", 0.2425, 0.4161, 0.5], ["Mo", "2b", 0.5, 0, 0], ["Mo", "4f", 0.25, 0.25, 0.5], ["Mo", "4i", 0, 0.3312, 0]], "relaxed_in": "r²SCAN", "starting_structure": "a calculated one from the Alexandria database"}, "ground_state": {"method": "r²SCAN", "program": "dft", "energy_above_hull_meV_per_atom": 39, "magnetic_order": "none"}, "notes_on_the_results": {"notes": ["The gradients are for atoms at rest. Vzz is the tensor's principal value of largest size, in 10²¹ V/m², and η its asymmetry. C_Q is the size of eQVzz/h, for ⁹³Nb, which has spin 9/2 and Q = −320 mb (Stone, IAEA, INDC(NDS)-0833, 2021). A site's number counts its element's sites in the structure's order. None is given as a value, since a gradient at Nb didn't settle.", "The gradient at Nb1 didn't settle, since its Vzz of about +0.09 changes by 0.13 on a coarser mesh of k-points.", "At Nb2, Vzz = +0.95 along a and η = 0.41, so ⁹³Nb has C_Q = 7.39 MHz and its highest NQR line at 1.21 MHz.", "At Nb3, Vzz = +0.34 along b and η = 0.80, so ⁹³Nb has C_Q = 2.67 MHz and its highest NQR line at 0.421 MHz. A coarser mesh of k-points changes it by 24%.", "By Löwdin's projections, Nb2's d orbitals hold 4.31 electrons, and dxy + dx²−y² − (dxz + dyz)/2 − dz² is +0.01, with z along the axis of Vzz; Nb3's d orbitals hold 4.31 electrons, and dxy + dx²−y² − (dxz + dyz)/2 − dz² is +0.01, with z along the axis of Vzz. These counts move charge from anions to cations, so they compare only between sites with like neighbours, and to about 0.03 electron. A positive imbalance makes Vzz more positive, but uneven p orbitals, which aren't counted, often outweigh it.", "Vzz at other sites: Mo1 +2.59, Mo2 −2.54, Mo3 −0.85 (with η = 0.91, so of unsure sign).", "At another element's site that isn't called unsure, a coarser mesh of k-points may change the gradient by up to a quarter, or by 0.04 × 10²¹ V/m² where it is small."]}, "run_times": {"this_property": ["r²SCAN single point with electric field gradients (12 atoms, 960 k-points): 17 s on 16 vCPUs (AMD EPYC).", "r²SCAN single point with electric field gradients (12 atoms, 440 k-points): 21 s on 4 vCPUs (AMD EPYC).", "r²SCAN single point (12 atoms, 432 k-points): 31 s on 4 vCPUs (AMD EPYC).", "Together these used 8.0 vCPU-minutes."]}}